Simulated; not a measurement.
{"formula": "PdPt3Si4", "space_group": "Pm", "property": "relaxed structure and formation energy", "method": {"name": "r²SCAN", "program": "our DFT code", "known_error": "On alloys and other crystals with few anions or none in our tests, it missed measured formation enthalpies by 0.05 eV per atom and volumes by 1.5% on average. Its competing phases and elements may have used any of our builds. Put on one zero, their energies agreed within 0.13 meV per atom in nine of ten, but about one magnetic run in fifty ended in another state."}, "notes": ["A learned potential took the relaxation's first steps, and DFT finished it. No distortion of lower symmetry was looked for, except any that an order of spins or orbitals brings, so the crystal may be unstable against one.", "The values with spin–orbit coupling rest on a further run, with no atom moved. All the others leave it out. In our tests on six compounds, our DFT code and VASP differed by 0.01 eV per atom on average in the coupling's effect on the formation energy.", "The hull is built from a list of measured and predicted phases of these elements, in the same method. Most of those were relaxed by a learned potential and then loosely by DFT, which in a few left the potential's cell as it was.", "In our tests the cohesive energies of 22 transition metals missed by 0.4 eV per atom on average, and a compound carries its elements' errors in proportion.", "The states at the Fermi level are averaged over about 0.1 eV.", "A label such as Pt1 counts that element's sites, in the structure's order.", "The formation energy is relative to fcc Pd (ferromagnetic in r²SCAN, unlike the real metal; the moments lower that metal by about 10 meV per Pd atom), fcc Pt and diamond Si.", "Our list of phases has no other structure of this formula, so none was compared."], "structure": {"cell": {"a": 5.596, "b": 3.58, "c": 5.991, "beta": 89.94}, "sites": [["Pd", "1a", 0, 0, 0], ["Pt", "1a", 0.5002, 0, 0.1085], ["Pt", "1b", 0.494, 0.5, 0.4984], ["Pt", "1b", 0.9927, 0.5, 0.6158], ["Si", "1a", 0.3171, 0, 0.724], ["Si", "1a", 0.8183, 0, 0.3866], ["Si", "1b", 0.1781, 0.5, 0.2259], ["Si", "1b", 0.6722, 0.5, 0.8857]], "relaxed_in": "r²SCAN", "before_relaxation": {"source": "a guess, made by putting other elements into another crystal's structure, and relaxing or resizing it with learned potentials", "space_group": "Pm", "cell": {"a": 5.655, "b": 3.539, "c": 6.024, "beta": 90.08}, "sites": [["Pd", "1a", 0, 0, 0], ["Pt", "1a", 0.4999, 0, 0.1098], ["Pt", "1b", 0.4939, 0.5, 0.4989], ["Pt", "1b", 0.9933, 0.5, 0.6179], ["Si", "1a", 0.3185, 0, 0.7281], ["Si", "1a", 0.8209, 0, 0.3837], ["Si", "1b", 0.1754, 0.5, 0.2308], ["Si", "1b", 0.6725, 0.5, 0.8835]]}}, "values": {"formation_energy_eV_per_atom": -0.653, "energy_above_hull_meV_per_atom": 0, "cohesive_energy_eV_per_atom": 5.63, "band_gap_eV": 0.0, "states_at_fermi_level_per_eV_per_atom": 0.23, "unenhanced_sommerfeld_coefficient_mJ_per_K2_per_mol_of_atoms": 0.55, "density_g_per_cm3": 11.12, "volume_Å3_per_atom": 15.0, "magnetic_order": "none", "formation_energy_with_spin_orbit_eV_per_atom": -0.634, "band_gap_with_spin_orbit_eV": 0.0, "states_at_fermi_level_with_spin_orbit_per_eV_per_atom": 0.24, "dimensions_of_bonding": 3, "is_polar": true, "nearest_neighbours_Å": {"Pt–Si": 2.41, "Pd–Si": 2.42}, "neighbours": {"Pd": "6 Si at 2.42 to 2.65 Å and 4 Pt (2 at 2.87 and 2 at 2.92 Å)", "Pt1 and Pt3": "6 Si at 2.41 to 2.64 Å, 2 Pd at 2.87 to 2.92 Å and 2 Pt at 2.88 to 2.94 Å", "Pt2": "6 Si at 2.41 to 2.64 Å and 4 Pt (1 at 2.88, 1 at 2.89 and 2 at 2.94 Å)", "Si1 and Si2": "1 Pd at 2.42 to 2.53 Å, 5 Pt at 2.44 to 2.64 Å and 2 Si at 2.85 to 2.86 Å", "Si3": "4 Pt (1 at 2.41, 1 at 2.55 and 2 at 2.64 Å), 2 Pd at 2.46 Å and 2 Si at 2.86 Å", "Si4": "4 Pt (1 at 2.41, 2 at 2.43 and 1 at 2.53 Å), 2 Pd at 2.65 Å and 2 Si at 2.85 Å"}, "shortest_distances_of_other_pairs_Å": {"Pd–Pd": 3.58}, "lowest_mixture_of_other_formulas": [{"formula": "PtSi", "space_group": "Pnma", "share_of_atoms": 0.5, "formation_energy_eV_per_atom": -0.69, "structure_is_from": "the Materials Project"}, {"formula": "PdPtSi2", "space_group": "P2_1/m", "share_of_atoms": 0.5, "formation_energy_eV_per_atom": -0.615, "structure_is_by_analogy": true}], "energy_above_that_mixture_meV_per_atom": 0}, "notes_on_the_results": {"notes": ["The relaxed crystal is itself among the listed phases, one built by analogy with a form of PdPt₃Ge₄.", "No lower state came from starting with parallel spins.", "Its electrons could fill whole bands, but these overlap the next by at least 1.85 eV."]}, "run_times": {"relaxation_and_ground_state": ["The learned potential PET-MAD, first guess at the structure, which DFT may not use (8 atoms): 10 s on 4 vCPUs (AMD EPYC).", "Our DFT code, r²SCAN single point, 4 runs (8 atoms): from 15 s (72 k-points, spin-polarised) to 30 s (280 k-points, spin-polarised, light settings) on 4 vCPUs (AMD EPYC), summing to 89 s.", "Our DFT code, r²SCAN single point (8 atoms, 720 k-points): 11 s on 16 vCPUs (AMD EPYC).", "Our DFT code, r²SCAN relaxation, 2 runs (8 atoms): 12 s (320 k-points, 7 steps) and 18 s (720 k-points, 4 steps) on 16 vCPUs (AMD EPYC).", "Our DFT code, r²SCAN single point with band energies (8 atoms, 400 k-points, bands at 486 k-points): 16 s on 16 vCPUs (AMD EPYC).", "Our DFT code, r²SCAN single point with density of states (8 atoms, 180 k-points, 1,440-point k-mesh for the density of states): 14 s on 16 vCPUs (AMD EPYC).", "Our DFT code, r²SCAN+SOC single point with density of states (8 atoms, 180 k-points, 1,440-point k-mesh for the density of states): 53 s on 16 vCPUs (AMD EPYC).", "Together these used 40 vCPU-minutes."]}}